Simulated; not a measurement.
{"formula": "Mo3Al2C", "space_group": "P4_132", "property": "dilute substitutional solute", "of": {"solute": "Cu"}, "method": {"name": "r²SCAN supercell, relaxed in a fixed cell and corrected for its strain", "program": "dft", "known_error": "In pure non-magnetic metals, plain r²SCAN missed 22 measured heats of solution by 0.13 eV on average and up to 0.5, 32 changes of volume by 0.6 Å³ and up to 3.8, with transition metals' the worst, and 18 bindings with a vacancy by 0.07 eV and up to 0.2, and all three heats at saturation were 0.3 to 0.7 eV too high; no compound was checked."}, "notes": ["One atom of Cu took the place of one of Al or Mo or C in a supercell of 48 atoms that repeats every 9.7 Å, and the atoms were relaxed in the fixed cell. Each of three unlike sites was calculated."], "structure": {"cell": {"a": 6.853}, "sites": [["Mo", "12d", 0.125, 0.2015, 0.4515], ["Al", "8c", 0.0668, 0.0668, 0.0668], ["C", "4a", 0.375, 0.375, 0.375]], "relaxed_in": "r²SCAN", "starting_structure": "a calculated one from the Materials Project"}, "values": {"replaces": "Al", "heat_of_solution_from_its_element_eV": -0.5, "chemical_potential_of_the_replaced_atom_for_that_heat_from_its_element_eV": -0.44, "heat_of_solution_at_saturation_eV": -0.22, "change_of_volume_Å3_per_solute_atom": -2.0}, "ground_state": {"method": "r²SCAN", "program": "dft", "energy_above_hull_meV_per_atom": 61, "magnetic_order": "none"}, "notes_on_the_results": {"notes": ["Its heat of solution on Al is −0.50 eV, counted from fcc Cu (space group Fm-3m), so dissolving it gives off heat. By these energies the host lies above a mixture of other phases, and so can't grow in equilibrium. The conditions that those would set stand in for its growth, with a chemical potential, counted from the element at 0 K, of −0.44 eV for Al. The heat would be 0.80 eV on Mo and 2.60 eV on C. At saturation the heat on Al is −0.22 eV, with chemical potentials, counted from the elements at 0 K, of −0.28 eV for Cu and −0.44 eV for Al, in equilibrium with solid Mo₃Al from the Materials Project, solid Mo₃Al₈ from the Materials Project and solid Mo₂CuAl₅ from our own calculations. That heat depends on how stable solid Mo₂CuAl₅ really is, for which only a predicted structure was used. With little or no cost even then, it may dissolve far beyond the dilute limit, or form a compound that isn't listed. The host lies 61 meV per atom above its competing phases of other formulas, and is taken as level with them for the chemical potentials, which is a convention: setting them by the host and some of those phases could move a heat by many times that much.", "With the Cu on Al, relaxing moves the nearest atoms: 3 Al by 0.14 Å inwards; 9 Mo by 0.02 to 0.12 Å outwards. The Cu ends 0.03 Å off the site, and as nearest neighbours has 3 Al at 2.41 Å and 9 Mo at 2.83 to 3.03 Å. By the cell's stress and the host's bulk modulus, each atom of Cu would shrink the crystal by 2.0 Å³, or 15% of a mean atom's volume. The solute is set against the supercell relaxed without it, which lies 0.06 eV under the undistorted crystal. The Cu has next to no moment.", "On Mo the Cu would change the volume by −2.2 Å³, and has 2 C at 2.14 Å. On C it would change the volume by +14.5 Å³, and has 6 Mo at 2.38 Å.", "No site between the atoms was calculated. Each cell was relaxed again after the Cu had been pushed 0.3 Å off its place, so that no symmetry could hold it. That gained no more than 0.02 eV. A lower form may still have been missed. Zero-point motion and the entropy of vibrations are left out."]}, "run_times": {"this_property": ["Choice of a supercell: 2 s on 16 vCPUs (AMD EPYC).", "r²SCAN single point (24 atoms, 432 k-points): 35 s on 4 vCPUs (Intel Xeon 6975P-C).", "r²SCAN single point, 10 runs: from 13 s (24 atoms, 432 k-points) to 1.8 min (48 atoms, 6×6×6 k-mesh) on 16 vCPUs (AMD EPYC), summing to 8.6 min.", "r²SCAN relaxation in a fixed cell, 9 runs (48 atoms, 3×3×3 k-mesh): from 17 s (5 steps) to 51 s (6 steps) on 16 vCPUs (AMD EPYC), summing to 5.0 min.", "Together these used 3.7 vCPU-hours.", "Its runs, timed or not, include those on the perfect crystal, but not any shared ones behind its elements' energies and its competing phases."]}}